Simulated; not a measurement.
{"formula": "Sr2Pt4Zn3Ga", "space_group": "P-4m2", "property": "relaxed structure and formation energy", "method": {"name": "r²SCAN", "program": "our DFT code", "known_error": "On alloys and other crystals with few anions or none in our tests, it missed measured formation enthalpies by 0.05 eV per atom and volumes by 1.5% on average. Its competing phases and elements may have used any of our builds. Put on one zero, their energies agreed within 0.13 meV per atom in nine of ten, but about one magnetic run in fifty ended in another state."}, "notes": ["A learned potential took the relaxation's first steps, and DFT finished it. No distortion of lower symmetry was looked for, except any that an order of spins or orbitals brings, so the crystal may be unstable against one.", "The values with spin–orbit coupling rest on a further run, with no atom moved. All the others leave it out. In our tests on six compounds, our DFT code and VASP differed by 0.01 eV per atom on average in the coupling's effect on the formation energy.", "The hull is built from a list of measured and predicted phases of these elements, in the same method. Most of those were relaxed by a learned potential and then loosely by DFT, which in a few left the potential's cell as it was.", "In our tests the cohesive energies of 22 transition metals missed by 0.4 eV per atom on average, and a compound carries its elements' errors in proportion.", "The states at the Fermi level are averaged over about 0.1 eV.", "A label such as Pt1 counts that element's sites, in the structure's order.", "The formation energy is relative to fcc Sr (ferromagnetic in r²SCAN, unlike the real metal; the moments lower that metal by about 8 meV per Sr atom), fcc Pt, hcp Zn and α-Ga.", "Our list of phases has no other structure of this formula, so none was compared."], "values": {"formation_energy_eV_per_atom": -0.799, "energy_above_hull_meV_per_atom": 11, "cohesive_energy_eV_per_atom": 4.16, "band_gap_eV": 0.0, "states_at_fermi_level_per_eV_per_atom": 0.38, "unenhanced_sommerfeld_coefficient_mJ_per_K2_per_mol_of_atoms": 0.89, "density_g_per_cm3": 10.42, "volume_Å3_per_atom": 19.47, "magnetic_order": "none", "formation_energy_with_spin_orbit_eV_per_atom": -0.768, "band_gap_with_spin_orbit_eV": 0.0, "states_at_fermi_level_with_spin_orbit_per_eV_per_atom": 0.38, "dimensions_of_bonding": 3, "is_polar": false, "nearest_neighbours_Å": {"Pt–Zn": 2.53, "Pt–Ga": 2.54, "Sr–Zn": 3.27}, "neighbours": {"Sr": "6 Zn (4 at 3.27 and 2 at 3.45 Å), 8 Pt (4 at 3.32 and 4 at 3.35 Å) and 2 Ga at 3.45 Å", "Pt1 and Pt2": "4 Zn at 2.55 Å, 4 Pt at 3.06 Å and 4 Sr at 3.32 Å [distorted cuboctahedron]", "Pt3": "3 Zn (1 at 2.53 and 2 at 2.54 Å), 2 Ga at 2.54 Å and 4 Sr at 3.35 Å", "Zn1": "4 Pt at 2.54 Å, 4 Ga at 3.06 Å and 4 Sr at 3.45 Å [distorted cuboctahedron]", "Zn2": "5 Pt (1 at 2.53 and 4 at 2.55 Å) and 4 Sr at 3.27 Å", "Ga": "4 Pt at 2.54 Å, 4 Zn at 3.06 Å and 4 Sr at 3.45 Å [distorted cuboctahedron]"}, "lowest_mixture_of_other_formulas": [{"formula": "Sr2Pt4ZnGa3", "space_group": "P-4m2", "share_of_atoms": 0.333, "formation_energy_eV_per_atom": -0.904, "structure_is_from": "Alexandria"}, {"formula": "SrPt3Zn2", "space_group": "P6/mmm", "share_of_atoms": 0.267, "formation_energy_eV_per_atom": -0.828, "structure_is_from": "Alexandria"}, {"formula": "SrPt2Zn3", "space_group": "P6/mmm", "share_of_atoms": 0.267, "formation_energy_eV_per_atom": -0.689, "structure_is_by_analogy": true}, {"formula": "SrPtZn", "space_group": "P6_3/mmc", "share_of_atoms": 0.133, "formation_energy_eV_per_atom": -0.778, "structure_is_from": "Alexandria"}], "energy_above_that_mixture_meV_per_atom": 11}, "structure": {"cell": {"a": 4.322, "c": 10.426}, "sites": [["Sr", "2g", 0, 0.5, 0.2417], ["Pt", "1a", 0, 0, 0], ["Pt", "1b", 0.5, 0.5, 0], ["Pt", "2g", 0, 0.5, 0.6274], ["Zn", "1c", 0.5, 0.5, 0.5], ["Zn", "2g", 0, 0.5, 0.8703], ["Ga", "1d", 0, 0, 0.5]], "relaxed_in": "r²SCAN", "before_relaxation": {"source": "a calculated one from the Alexandria database", "space_group": "P-4m2", "cell": {"a": 4.375, "c": 10.499}, "sites": [["Sr", "2g", 0, 0.5, 0.2428], ["Pt", "1a", 0, 0, 0], ["Pt", "1b", 0.5, 0.5, 0], ["Pt", "2g", 0, 0.5, 0.6269], ["Zn", "1c", 0.5, 0.5, 0.5], ["Zn", "2g", 0, 0.5, 0.8691], ["Ga", "1d", 0, 0, 0.5]]}}, "repeats": [{"of": "relaxation and ground state", "report": ["VASP relaxed Sr₂Pt₄Zn₃Ga again in r²SCAN, from our DFT code's structure but with its own starting spins, with VASP's own PAW files and energies of the elements. Our DFT code's values are in brackets.", "It has space group P-4m2, with a = 4.322 Å (4.322 Å), c = 10.441 Å (10.426 Å), and no atom shifted by more than 0.007 Å within the cell.", "Formation energy: −0.802 eV per atom (−0.799).", "Volume: 19.50 Å³ per atom (19.47).", "Gap: 0.00 eV (0.00)."], "run_times": {"this_calculation": ["The learned potential PET-OMat, finite-difference Hessian to precondition DFT's relaxation, 2 runs (10 atoms): 10 to 11 s each on 4 vCPUs (AMD EPYC)."]}}], "notes_on_the_results": {"notes": ["No lower state came from starting with parallel or opposed spins."]}, "run_times": {"relaxation_and_ground_state": ["The learned potential PET-MAD, first guess at the structure, which DFT may not use (10 atoms): 12 s on 4 vCPUs (AMD EPYC).", "Our DFT code, r²SCAN single point, 9 runs (10 atoms): from 12 s (192 k-points, light settings) to 30 s (192 k-points, spin-polarised, light settings) on 4 vCPUs (AMD EPYC), summing to 3.2 min.", "Our DFT code, r²SCAN single point, 3 runs (20 atoms, spin-polarised, light settings): from 18 s (98 k-points) to 24 s (96 k-points) on 16 vCPUs (AMD EPYC), summing to 65 s.", "Our DFT code, r²SCAN relaxation (10 atoms, 196 k-points, 5 steps): 35 s on 4 vCPUs (AMD EPYC).", "Our DFT code, r²SCAN single point with band energies (10 atoms, 256 k-points, bands at 115 k-points): 19 s on 16 vCPUs (AMD EPYC).", "Our DFT code, r²SCAN single point with density of states (10 atoms, 147 k-points, 1,176-point k-mesh for the density of states): 16 s on 16 vCPUs (AMD EPYC).", "Our DFT code, r²SCAN+SOC single point with density of states (10 atoms, 147 k-points, 1,176-point k-mesh for the density of states): 41 s on 16 vCPUs (AMD EPYC).", "Together these used 54 vCPU-minutes."]}}